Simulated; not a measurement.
{"formula": "Tl3Mg2F7", "space_group": "I4/mmm", "property": "electric field gradients and quadrupole couplings", "method": {"name": "r²SCAN", "program": "dft", "known_error": "In our tests on 74 crystals, 83 quadrupole couplings of various elements lay typically 10% from the measured ones, and within 25% four times in five, though small ones can be far off."}, "notes": ["The gradients are for atoms at rest. Vzz is the tensor's principal value of largest size. A coupling is the size of eQVzz/h, for the isotope's tabulated quadrupole moment Q (Stone, IAEA, INDC(NDS)-0833, 2021). A site's number counts its element's sites in the structure's order.", "Spin–orbit coupling is left out, which can move the gradients at and beside Tl. In our tests it moved some heavy elements' by next to nothing, and Bi's in Bi₂Se₃ by over half.", "We haven't compared a gradient at Tl1 and Tl2 with measurement, so the known error doesn't cover it.", "The remaining notes are on the crystal's structure and ground state.", "Without spin–orbit coupling, the gap in r²SCAN of a halide of Tl or Pb is typically about 10% too narrow.", "With spin–orbit coupling a gap in r²SCAN is usually too narrow, so it needn't be nearer the real one than the gap without."], "structure": {"cell": {"a": 4.036, "c": 22.397}, "sites": [["Tl", "2a", 0, 0, 0], ["Tl", "4e", 0, 0, 0.1873], ["Mg", "4e", 0, 0, 0.4084], ["F", "2b", 0, 0, 0.5], ["F", "4e", 0, 0, 0.3204], ["F", "8g", 0, 0.5, 0.0926]], "relaxed_in": "r²SCAN", "starting_structure": "a calculated one, made by putting other elements into a structure from the Materials Project or the Crystallography Open Database and relaxing it with the learned potential PET-OMat"}, "values": {"sites": {"Tl1": {"Vzz_1e21_V_per_m2": 0.54, "asymmetry": 0.0}, "Tl2": {"Vzz_1e21_V_per_m2": 2.63, "asymmetry": 0.0}, "Mg": {"Vzz_1e21_V_per_m2": -0.31, "asymmetry": 0.0, "Vzz_axis": "along c (towards a neighbouring F)", "isotope": "25Mg", "quadrupole_coupling_size_MHz": 1.5, "highest_NQR_line_MHz": 0.449}, "F1": {"Vzz_1e21_V_per_m2": 4.54, "asymmetry": 0.0}, "F2": {"Vzz_1e21_V_per_m2": 1.21, "asymmetry": 0.0}, "F3": {"Vzz_1e21_V_per_m2": 3.98, "asymmetry": 0.03}}}, "ground_state": {"method": "r²SCAN", "program": "dft", "energy_above_hull_meV_per_atom": 0, "magnetic_order": "none"}, "run_times": {"this_property": ["r²SCAN single point with electric field gradients (12 atoms, 243 k-points): 16 s on 4 vCPUs (Intel Xeon)."]}}